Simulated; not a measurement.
{"formula": "K2AgVS4", "space_group": "Fddd", "property": "relaxed structure and ground state", "method": {"name": "r²SCAN-L", "program": "VASP 6.6.1", "in_general": "The crystal is relaxed with density functional theory in VASP, a plane-wave PAW code, using r²SCAN-L, a meta-GGA functional that takes the density's Laplacian in place of the orbitals' kinetic energy, with spin. DFT starts from a learned potential's guess (PET-MAD or PET-OMat) where that lies near the starting structure, and from the starting structure too where the guess goes far. A few collinear magnetic orders are tried wherever a moment survives, and the relaxation keeps the starting symmetry unless such an order lowers it. All this is at 0 K, for perfectly ordered crystals, without zero-point energy, spin–orbit coupling, a Hubbard U or long-range dispersion forces. VASP gives the energies, forces and stresses, and our own optimiser moves the atoms and the cell, with the stress corrected for the finite cutoff. With moments it converges badly in VASP at these settings. In our tests on 16 small magnets a tenth of its runs failed, and only four crystals had a result after four or more hours on 16 CPUs. Four elements that it doesn't take here converged in it to energies that seem too low by over 0.1 eV per atom, and a compound could do the same.", "caveats": ["In our tests this functional took one or more elements, which it isn't run on, to energies that seem too low by over 0.1 eV per atom. A compound could do the same."]}, "structure": {"origin_choice": 2, "cell": {"a": 5.823, "b": 12.946, "c": 22.077}, "sites": [["K", "16g", 0.125, 0.125, 0.4433], ["Ag", "8a", 0.125, 0.125, 0.125], ["V", "8b", 0.125, 0.125, 0.625], ["S", "32h", 0.0762, 0.2738, 0.9329]], "relaxed_in": "r²SCAN-L", "starting_structure": "a measured one from the Crystallography Open Database", "before_relaxation": {"space_group": "Fddd", "origin_choice": 2, "cell": {"a": 5.807, "b": 12.939, "c": 22.296}, "sites": [["K", "16g", 0.125, 0.125, 0.4442], ["Ag", "8a", 0.125, 0.125, 0.125], ["V", "8b", 0.125, 0.125, 0.625], ["S", "32h", 0.0781, 0.2739, 0.9324]]}}, "values": {"volume_Å3_per_atom": 26.0, "density_g_per_cm3": 2.92, "formation_energy_eV_per_atom": -1.09, "band_gap_eV": 1.43, "least_direct_gap_eV": 1.5, "magnetic_order": "none"}, "measured": ["Measured at an unlisted temperature: a = 5.807 Å, b = 12.939 Å and c = 22.296 Å (Bensch and Dürichen, Chemische Berichte, 1996; COD 1509426). The relaxed volume is 0.7% smaller. In the measured cell, the relaxed fractional coordinates put every atom within 0.02 Å of its measured place."], "notes_on_the_results": {"notes": ["Relaxed K₂AgVS₄: space group Fddd, 16 atoms in the primitive cell, 26.00 Å³ per atom, 2.92 g/cm³", "Neighbours: K has 8 S at 3.25 to 3.74 Å. Ag has 4 S at 2.53 Å and 2 V at 2.91 Å [AgS₄ tetrahedron, angles 93 to 119°]. V has 4 S at 2.17 Å and 2 Ag at 2.91 Å [VS₄ tetrahedron, angles 106 to 115°]. S has 1 V at 2.17 Å, 1 Ag at 2.53 Å (V–S–Ag 76°) and 4 K at 3.25 to 3.74 Å. The shortest K–Ag distance is 3.86 Å and K–V 3.86 Å.", "Formation energy: −1.090 eV per atom, from bcc K (space group Im-3m), fcc Ag (space group Fm-3m), bcc V (space group Im-3m) and orthorhombic S₈ (space group Fddd).", "Magnetism: no moments survive from a start with parallel spins.", "Band gap (r²SCAN-L): 1.43 eV, indirect, from a point near k = (0.49, 0, 0) to Γ. The least direct gap is 1.50 eV, at a point near k = (0.49, 0, 0). Here k is in the reciprocal axes of the conventional cell."]}, "run_times": {"this_calculation": ["VASP, r²SCAN-L single point (16 atoms, 15 k-points, spin-polarised, light settings): 6.9 min on 4 vCPUs (AMD EPYC).", "VASP, r²SCAN-L single point (16 atoms, 75 k-points): 7.8 min on 16 vCPUs (AMD EPYC).", "The learned potential PET-OMat, finite-difference Hessian to precondition DFT's relaxation (16 atoms): 10 s on 4 vCPUs (AMD EPYC).", "VASP, r²SCAN-L relaxation (16 atoms, 15 k-points, 4 steps): 10 min on 16 vCPUs (AMD EPYC).", "VASP, r²SCAN-L single point with band energies (16 atoms, 20 k-points, bands at 95 k-points): 11 min on 16 vCPUs (AMD EPYC).", "Together these used 8.2 vCPU-hours."]}}